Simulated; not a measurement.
{"series": "Adatoms on Mo(110) under 1.5% of biaxial tension", "what_changes": "the adatom", "about": "These values are gathered from the members' own records, and the series may have further members that aren't given here. A pair of members is compared in the methods that have both. The methods disagree on it if two put it in opposite orders, each by more than any stated margin, and it's otherwise too close to tell if one is within that margin. Signs are counted likewise. A percentage is null where the mean size is within the margin. Agreement between methods doesn't show that they're right.", "quantities": [{"quantity": "barrier for hopping, in the easiest direction, in eV", "methods_and_checks": ["Plane-wave PAW in the DFT code. Sites and paths were searched on a learned potential that was corrected to each member's first method, and were converged in every semilocal one, while any hybrid's values are single points. A barrier for hopping is the highest saddle on the lowest route that was found from the adatom's lowest site to a copy of it, less that site's energy. On flat faces, mostly of metals, r²SCAN+rVV10's barriers have a median error of 26% against 87 measurements, which misses our mark of 20%. No strained, capped, alloyed or partly covered metal was among them."], "members": [{"member": "Al", "r²SCAN+rVV10": 0.5, "PBEsol": 0.467, "RPBE": 0.444}, {"member": "Ti", "r²SCAN+rVV10": 0.37, "PBEsol": 0.313, "RPBE": 0.327}, {"member": "Mn", "r²SCAN+rVV10": 0.271, "PBEsol": 0.31, "RPBE": 0.255}, {"member": "Co", "note": "Its own record lists a doubt.", "r²SCAN+rVV10": 0.404, "PBEsol": 0.525, "RPBE": 0.438}, {"member": "Ni", "r²SCAN+rVV10": 0.417, "PBEsol": 0.441, "RPBE": 0.377}, {"member": "Cu", "r²SCAN+rVV10": 0.274, "PBEsol": 0.279, "RPBE": 0.213}, {"member": "Mo", "r²SCAN+rVV10": 0.592, "PBEsol": 0.602, "RPBE": 0.564}, {"member": "Ru", "r²SCAN+rVV10": 0.712, "PBEsol": 0.728, "RPBE": 0.667}, {"member": "Ag", "r²SCAN+rVV10": 0.19, "PBEsol": 0.196, "RPBE": 0.139}, {"member": "Ta", "r²SCAN+rVV10": 0.558, "PBEsol": 0.558, "RPBE": 0.529}, {"member": "W", "r²SCAN+rVV10": 0.725, "PBEsol": 0.727, "RPBE": 0.686}, {"member": "Ir", "r²SCAN+rVV10": 0.776, "PBEsol": 0.794, "RPBE": 0.708}, {"member": "Pt", "r²SCAN+rVV10": 0.57, "PBEsol": 0.579, "RPBE": 0.489}, {"member": "Au", "r²SCAN+rVV10": 0.233, "PBEsol": 0.238, "RPBE": 0.166}], "agreement": {"margin": 0.02, "all methods": {"on_each_member's_sign": {"agree": 14, "disagree": 0}, "on_each_pair's_order": {"agree": 85, "disagree": 2, "too_close_to_tell": 4}}, "PBEsol against r²SCAN+rVV10": {"on_each_member's_sign": {"agree": 14, "disagree": 0}, "on_each_pair's_order": {"agree": 85, "disagree": 1, "too_close_to_tell": 5}, "mean_difference": 0.0118, "mean_absolute_difference_as_percent_of_the_mean_size": 5.2, "mean_absolute_difference_in_changes_between_members_as_percent_of_their_mean_size": 16.9}, "RPBE against r²SCAN+rVV10": {"on_each_member's_sign": {"agree": 14, "disagree": 0}, "on_each_pair's_order": {"agree": 86, "disagree": 0, "too_close_to_tell": 5}, "mean_difference": -0.0421, "mean_absolute_difference_as_percent_of_the_mean_size": 10.0, "mean_absolute_difference_in_changes_between_members_as_percent_of_their_mean_size": 13.3}}}, {"quantity": "adsorption energy, in eV", "methods_and_checks": ["Plane-wave PAW in the DFT code. Sites and paths were searched on a learned potential that was corrected to each member's first method, and were converged in every semilocal one, while any hybrid's values are single points. An adsorption energy is from the clean slab and the free atom, and is negative where the atom binds. Against 26 measured adsorption energies of metal atoms, nearly all on metals, r²SCAN+rVV10's median error is 26% (0.53 eV; always guessing the measured median gives 15%), and it binds too strongly in 21. That misses our mark of 10%."], "members": [{"member": "Al", "r²SCAN+rVV10": -4.269, "PBEsol": -4.254, "RPBE": -3.577}, {"member": "Ti", "r²SCAN+rVV10": -4.84, "PBEsol": -5.637, "RPBE": -4.666}, {"member": "Mn", "r²SCAN+rVV10": -3.315, "PBEsol": -3.702, "RPBE": -2.843}, {"member": "Co", "note": "Its own record lists a doubt.", "r²SCAN+rVV10": -4.244, "PBEsol": -5.244, "RPBE": -3.958}, {"member": "Ni", "r²SCAN+rVV10": -4.489, "PBEsol": -5.224, "RPBE": -4.104}, {"member": "Cu", "r²SCAN+rVV10": -3.753, "PBEsol": -3.742, "RPBE": -2.94}, {"member": "Mo", "r²SCAN+rVV10": -4.879, "PBEsol": -5.945, "RPBE": -4.726}, {"member": "Ru", "r²SCAN+rVV10": -6.248, "PBEsol": -7.24, "RPBE": -5.798}, {"member": "Ag", "r²SCAN+rVV10": -3.061, "PBEsol": -3.038, "RPBE": -2.245}, {"member": "Ta", "r²SCAN+rVV10": -7.11, "PBEsol": -7.739, "RPBE": -6.438}, {"member": "W", "r²SCAN+rVV10": -6.542, "PBEsol": -7.378, "RPBE": -6.122}, {"member": "Ir", "r²SCAN+rVV10": -7.474, "PBEsol": -8.195, "RPBE": -6.731}, {"member": "Pt", "r²SCAN+rVV10": -6.71, "PBEsol": -6.946, "RPBE": -5.725}, {"member": "Au", "r²SCAN+rVV10": -4.165, "PBEsol": -4.098, "RPBE": -3.169}], "agreement": {"margin": 0.02, "all methods": {"on_each_member's_sign": {"agree": 14, "disagree": 0}, "on_each_pair's_order": {"agree": 87, "disagree": 3, "too_close_to_tell": 1}}, "PBEsol against r²SCAN+rVV10": {"on_each_member's_sign": {"agree": 14, "disagree": 0}, "on_each_pair's_order": {"agree": 87, "disagree": 3, "too_close_to_tell": 1}, "mean_difference": -0.52, "mean_absolute_difference_as_percent_of_the_mean_size": 10.6, "mean_absolute_difference_in_changes_between_members_as_percent_of_their_mean_size": 29.1}, "RPBE against r²SCAN+rVV10": {"on_each_member's_sign": {"agree": 14, "disagree": 0}, "on_each_pair's_order": {"agree": 88, "disagree": 3}, "mean_difference": 0.576, "mean_absolute_difference_as_percent_of_the_mean_size": 11.3, "mean_absolute_difference_in_changes_between_members_as_percent_of_their_mean_size": 19.5}}}]}